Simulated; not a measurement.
{"series": "CH3CCHCCH2* → CH2CCHCCH2* + H*, on the clean faces of conductors", "what_changes": "the face", "about": "These values are gathered from the members' own records, and the series may have further members that aren't given here. A pair of members is compared in the methods that have both. The methods disagree on it if two put it in opposite orders, each by more than any stated margin, and it's otherwise too close to tell if one is within that margin. Signs are counted likewise. A percentage is null where the mean size is within the margin. Agreement between methods doesn't show that they're right.", "quantities": [{"quantity": "the reaction's energy, in eV", "methods_and_checks": ["Plane-wave PAW DFT. rev-vdW-DF2 made the structures and vibrations, from starts that learned potentials proposed, and r²SCAN+rVV10, optB88-vdW and RPBE are single points on those structures. optB88-vdW is close kin to rev-vdW-DF2, so their agreement shows little, and RPBE has no dispersion, so it binds large fragments too weakly. A star marks what is adsorbed. Each fragment is alone in its cell on a clean face, where a film that grows is crowded and rough. Energies are electronic, with no zero-point energy unless they say so. Against 9 binding energies of H, O and small molecules on Ru, Rh and Ir, derived from measurements, the mean absolute error was 0.33 eV (29% of the mean size) in rev-vdW-DF2, 0.49 (43%) in r²SCAN+rVV10, 0.33 (29%) in optB88-vdW and 0.29 (25%) in RPBE. In rev-vdW-DF2, all of them were too strong. RPBE's error is mostly that of NH₃ and two alkanes, which it binds too weakly or not at all. In rev-vdW-DF2, 7 differences between them of over 0.2 eV (0.61 on average) were 25% off, and 100% had the right sign. So rev-vdW-DF2 missed our pass mark (0.2 eV and 25%, with differences under 50% off and 85% right in sign). Trends between faces are barely tested. No measured case had a halogen, a precursor or a large ligand, or was on Mo or a compound."], "members": [{"member": "Al₃Sc(111)", "rev-vdW-DF2": 0.25, "r²SCAN+rVV10": 0.2, "optB88-vdW": 0.24, "RPBE": 0.31}, {"member": "NiAl(110)", "rev-vdW-DF2": 0.15, "r²SCAN+rVV10": 0.03, "optB88-vdW": 0.23, "RPBE": 0.3}, {"member": "NiSi(111)", "rev-vdW-DF2": -0.06, "r²SCAN+rVV10": -0.21, "optB88-vdW": -0.03, "RPBE": 0.04}, {"member": "PtSi(011)", "rev-vdW-DF2": 0.54, "r²SCAN+rVV10": 0.53, "optB88-vdW": 0.58, "RPBE": 0.81}, {"member": "RhAl(110)", "rev-vdW-DF2": -0.1, "r²SCAN+rVV10": -0.08, "optB88-vdW": -0.05, "RPBE": -0.01}, {"member": "RuAl(100)", "rev-vdW-DF2": 0.61, "r²SCAN+rVV10": 0.82, "optB88-vdW": 0.56, "RPBE": 0.72}, {"member": "ScSi(010)", "rev-vdW-DF2": 0.08, "r²SCAN+rVV10": 0.09, "optB88-vdW": 0.05, "RPBE": 0.15}, {"member": "η₂-CuAl(001)", "rev-vdW-DF2": 0.4, "r²SCAN+rVV10": 0.57, "optB88-vdW": 0.31, "RPBE": 0.6}, {"member": "θ-CuAl₂(001)", "rev-vdW-DF2": 0.58, "r²SCAN+rVV10": 0.68, "optB88-vdW": 0.55, "RPBE": 0.72}], "agreement": {"margin": 0.05, "all methods but RPBE": {"on_each_member's_sign": {"agree": 5, "disagree": 0, "too_close_to_tell": 4}, "on_each_pair's_order": {"agree": 29, "disagree": 1, "too_close_to_tell": 6}}, "all methods": {"on_each_member's_sign": {"agree": 5, "disagree": 0, "too_close_to_tell": 4}, "on_each_pair's_order": {"agree": 29, "disagree": 3, "too_close_to_tell": 4}}, "r²SCAN+rVV10 against rev-vdW-DF2": {"on_each_member's_sign": {"agree": 8, "disagree": 0, "too_close_to_tell": 1}, "on_each_pair's_order": {"agree": 31, "disagree": 1, "too_close_to_tell": 4}, "mean_difference": 0.02, "mean_absolute_difference_as_percent_of_the_mean_size": 30.3, "mean_absolute_difference_in_changes_between_members_as_percent_of_their_mean_size": 44.5}, "optB88-vdW against rev-vdW-DF2": {"on_each_member's_sign": {"agree": 6, "disagree": 0, "too_close_to_tell": 3}, "on_each_pair's_order": {"agree": 31, "disagree": 0, "too_close_to_tell": 5}, "mean_difference": -0.00111, "mean_absolute_difference_as_percent_of_the_mean_size": 14.8, "mean_absolute_difference_in_changes_between_members_as_percent_of_their_mean_size": 19.9}, "RPBE against rev-vdW-DF2": {"on_each_member's_sign": {"agree": 7, "disagree": 0, "too_close_to_tell": 2}, "on_each_pair's_order": {"agree": 31, "disagree": 1, "too_close_to_tell": 4}, "mean_difference": 0.132, "mean_absolute_difference_as_percent_of_the_mean_size": 43.0, "mean_absolute_difference_in_changes_between_members_as_percent_of_their_mean_size": 23.4}}}, {"quantity": "the barrier, as the rise from the reactants to the highest of them, the top and the products, in eV", "methods_and_checks": ["Plane-wave PAW DFT. rev-vdW-DF2 made the structures and vibrations, from starts that learned potentials proposed, and r²SCAN+rVV10, optB88-vdW and RPBE are single points on those structures. optB88-vdW is close kin to rev-vdW-DF2, so their agreement shows little, and RPBE has no dispersion, so it binds large fragments too weakly. A star marks what is adsorbed. Each fragment is alone in its cell on a clean face, where a film that grows is crowded and rough. Energies are electronic, with no zero-point energy unless they say so. Against 15 barriers of small molecules on Ru, Rh, Ir and NiAl, derived from measurements (three are those of functionals that match molecular beams, one of them RPBE), the mean absolute error was 0.41 eV (46% of the mean size) in rev-vdW-DF2, 0.50 (55%) in r²SCAN+rVV10, 0.35 (39%) in optB88-vdW and 0.16 (18%) in RPBE. On average rev-vdW-DF2 put the 7 from the gas 0.56 eV (77%) too low, the 5 splittings on the surface 0.29 eV (31%) too low and the 3 recombinations 0.28 eV (22%) too high. In rev-vdW-DF2, 29 differences between them of over 0.2 eV (0.87 on average) were 58% off, and 86% had the right sign. So rev-vdW-DF2 missed our pass mark (0.2 eV and 25%, with differences under 50% off and 85% right in sign). RPBE met it. Trends between faces are barely tested. No measured case had a halogen, a precursor or a large ligand, or was on Mo or a silicide."], "members": [{"member": "Al₃Sc(111)", "rev-vdW-DF2": 0.86, "r²SCAN+rVV10": 0.91, "optB88-vdW": 0.88, "RPBE": 0.92}, {"member": "NiAl(110)", "rev-vdW-DF2": 0.7, "r²SCAN+rVV10": 0.65, "optB88-vdW": 0.79, "RPBE": 0.84}, {"member": "NiSi(111)", "rev-vdW-DF2": 1.06, "r²SCAN+rVV10": 1.08, "optB88-vdW": 1.07, "RPBE": 1.22}, {"member": "PtSi(011)", "rev-vdW-DF2": 1.64, "r²SCAN+rVV10": 1.72, "optB88-vdW": 1.67, "RPBE": 1.73}, {"member": "RhAl(110)", "rev-vdW-DF2": 0.4, "r²SCAN+rVV10": 0.41, "optB88-vdW": 0.47, "RPBE": 0.47}, {"member": "RuAl(100)", "rev-vdW-DF2": 1.36, "r²SCAN+rVV10": 1.55, "optB88-vdW": 1.38, "RPBE": 1.59}, {"member": "ScSi(010)", "rev-vdW-DF2": 1.08, "r²SCAN+rVV10": 1.15, "optB88-vdW": 1.04, "RPBE": 1.08}, {"member": "η₂-CuAl(001)", "rev-vdW-DF2": 1.2, "r²SCAN+rVV10": 1.39, "optB88-vdW": 1.2, "RPBE": 1.47}, {"member": "θ-CuAl₂(001)", "rev-vdW-DF2": 1.03, "r²SCAN+rVV10": 1.08, "optB88-vdW": 1.03, "RPBE": 1.17}], "agreement": {"margin": 0.05, "all methods but RPBE": {"on_each_member's_sign": {"agree": 9, "disagree": 0}, "on_each_pair's_order": {"agree": 33, "disagree": 0, "too_close_to_tell": 3}}, "all methods": {"on_each_member's_sign": {"agree": 9, "disagree": 0}, "on_each_pair's_order": {"agree": 33, "disagree": 2, "too_close_to_tell": 1}}, "r²SCAN+rVV10 against rev-vdW-DF2": {"on_each_member's_sign": {"agree": 9, "disagree": 0}, "on_each_pair's_order": {"agree": 33, "disagree": 0, "too_close_to_tell": 3}, "mean_difference": 0.0678, "mean_absolute_difference_as_percent_of_the_mean_size": 7.6, "mean_absolute_difference_in_changes_between_members_as_percent_of_their_mean_size": 21.4}, "optB88-vdW against rev-vdW-DF2": {"on_each_member's_sign": {"agree": 9, "disagree": 0}, "on_each_pair's_order": {"agree": 33, "disagree": 0, "too_close_to_tell": 3}, "mean_difference": 0.0222, "mean_absolute_difference_as_percent_of_the_mean_size": 3.0, "mean_absolute_difference_in_changes_between_members_as_percent_of_their_mean_size": 10.4}, "RPBE against rev-vdW-DF2": {"on_each_member's_sign": {"agree": 9, "disagree": 0}, "on_each_pair's_order": {"agree": 33, "disagree": 0, "too_close_to_tell": 3}, "mean_difference": 0.129, "mean_absolute_difference_as_percent_of_the_mean_size": 12.4, "mean_absolute_difference_in_changes_between_members_as_percent_of_their_mean_size": 23.7}}}]}